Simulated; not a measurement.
{"fragment": "CH2OH", "formula": "CH3O", "face": "NiSi₂(111)", "about": "Part of a network of reactions for the thermal atomic layer deposition of NiSi2 on itself. The slab was cut from the crystal at rev-vdW-DF2's lattice (a = 5.437 Å), and is 10.9 Å thick, with its lowest 50% of atoms held and Si outermost. In rev-vdW-DF2 it had the lowest surface energy of 18 endings of 9 low-index faces that aren't polar, each in its smallest cell, at chemical potentials midway between those of the film's equilibria with its two neighbouring solids. In rev-vdW-DF2's tests of this slab with Cl, CO and an adatom, a finer k-mesh than the energies' moved an energy of adsorption by up to 0.02 eV (2.5%), a wider cell (where the site was the same) by 0.009 eV (1.1%), and more held layers by 0.01 eV (1.2%), where the percentages are of those energies' mean size.", "method": "Plane-wave PAW DFT. rev-vdW-DF2 made the structures and vibrations, from starts that learned potentials proposed, and r²SCAN+rVV10, optB88-vdW and RPBE are single points on those structures. optB88-vdW is close kin to rev-vdW-DF2, so their agreement shows little, and RPBE has no dispersion, so it binds large fragments too weakly. A star marks what is adsorbed. Each fragment is alone in its cell on a clean face, where a film that grows is crowded and rough. Energies are electronic, with no zero-point energy unless they say so. The slab is Ni36Si72, with its lowest 54 atoms held, in a cell of 1.15 nm² by 27.5 Å, with a dipole correction. Its k-mesh is 2×2 shifted for structures and 3×3 shifted for energies, which are extrapolated from a Gaussian smearing of 0.2 eV. Each energy had a search for lower electronic states. rev-vdW-DF2's also tested for a magnet, and the other methods have spin only where it found one. Free molecules and solids were relaxed in rev-vdW-DF2 too, in cells and meshes of their own, and each method has one cutoff for them and the slab. Atoms count as bonded within 1.22 times the sum of their covalent radii plus 0.1 Å, and hollows of different stacking aren't told apart. Wavenumbers are with the slab held still, so by the reduced mass the stretch of a bond to one of its atoms is too low, by up to about half where that atom is much the lighter.", "search": "The learned potential PET-MAD relaxed 40 starts, which were made by docking it at random sites. It then tried 16 changes to the lowest. Another learned potential relaxed 96 more starts. DFT relaxed 2 of the proposed structures.", "known_errors": ["Against 9 binding energies of H, O and small molecules on Ru, Rh and Ir, derived from measurements, the mean absolute error was 0.33 eV (29% of the mean size) in rev-vdW-DF2, 0.49 (43%) in r²SCAN+rVV10, 0.33 (29%) in optB88-vdW and 0.29 (25%) in RPBE. In rev-vdW-DF2, all of them were too strong. RPBE's error is mostly that of NH₃ and two alkanes, which it binds too weakly or not at all. In rev-vdW-DF2, 7 differences between them of over 0.2 eV (0.61 on average) were 25% off, and 100% had the right sign. So rev-vdW-DF2 missed our pass mark (0.2 eV and 25%, with differences under 50% off and 85% right in sign). Trends between faces are barely tested. No measured case had a halogen, a precursor or a large ligand, or was on Mo or a compound.", "A random 75 early fragments were searched again, about three times as hard and from another seed. In rev-vdW-DF2 that found a state over 0.1 eV lower (3% of a mean formation energy) in 6 of them, by at most 0.8 eV. The larger ones among them had had about 50 to 65 starts on PET-MAD, where later ones have 112."], "formation_energy_eV": {"reaction": "CH4(g) + H2O(g) → CH2OH* + 1.5 H2(g)", "rev-vdW-DF2": 0.82, "r²SCAN+rVV10": 0.82, "optB88-vdW": 0.76, "RPBE": 1.37, "range": "0.61 eV, 65% of their mean size (0.06 eV without RPBE)", "signs": "agree"}, "in_rev-vdW-DF2": {"bonded": "C to 1 Si", "bonds_to_the_slab_Å": {"C1–Si(s)": [1.93]}, "own_bonds_Å": {"C1–H2": 1.11, "C1–H3": 1.1, "C1–O4": 1.42, "O4–H5": 0.98}, "bader_charge_e": -0.58, "bader_charges_e": {"C1": -0.12, "H2": 0.02, "H3": 0.04, "O4": -1.04, "H5": 0.52}, "work_function_eV": {"clean": 4.74, "with_it": 4.84}, "largest_move_of_a_slab_atom_Å": 0.05, "poses_and_their_eV_above_it_on_the_structures_mesh": [["C to 1 Si", 0.0], ["C to 1 Si", 0.11]], "structure_Å": "C1 0.00 0.00 1.95; H2 -0.13 1.06 2.26; H3 -0.85 -0.58 2.33; O4 1.18 -0.59 2.47; H5 1.95 -0.08 2.13; Si(s) -0.07 -0.05 0.02"}, "run_times": ["a search for a fragment's poses with the learned potential PET-MAD (113 atoms): 315 s on 16 vCPUs (AMD EPYC).", "relaxations with a learned potential, and not DFT (113 atoms): 6 s on one shared H100.", "rev-vdW-DF2 relaxation of a slab, 3 runs (108 to 113 atoms): 33 to 118 s each on 16 vCPUs (AMD EPYC).", "rev-vdW-DF2 single point on a slab, with a search for lower electronic states, 3 runs (108 to 113 atoms): 26 to 513 s each on 16 vCPUs (AMD EPYC).", "r²SCAN+rVV10 single point on a slab, with a search for lower electronic states, 2 runs (108 to 113 atoms): 128 to 388 s each on 16 vCPUs (AMD EPYC).", "optB88-vdW single point on a slab, with a search for lower electronic states, 2 runs (108 to 113 atoms): 47 to 83 s each on 16 vCPUs (AMD EPYC).", "RPBE single point on a slab, with a search for lower electronic states, 2 runs (108 to 113 atoms): 45 to 72 s each on 16 vCPUs (AMD EPYC).", "rev-vdW-DF2 force constants of an adsorbate by finite differences in the DFT code (113 atoms): 946 s on 16 vCPUs (AMD EPYC)."]}